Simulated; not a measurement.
{"film": "Mo3Si", "face": "Mo₃Si(110)", "precursor": "Mo(CO)6", "co_reactants": ["SiH3CH3"], "about": "A calculated cycle of thermal atomic layer deposition (ALD), in growth on one face of the film itself, so it says nothing of nucleation on another material. Its values are calculated, and use a measurement only where they say so. The precursor and the process may never have been tried, and volatility wasn't calculated. * marks an adsorbed species, (g) a gas and (s) a solid. Formulas show which atoms are joined, and no multiple bonds.", "caveat": "In rev-vdW-DF2's tests of this slab with Cl, CO and an adatom, a finer k-mesh than the energies' moved an energy of adsorption by up to 0.008 eV (0.5%), a wider cell (where the site was the same) by 0.005 eV (0.3%), and more held layers by 0.05 eV (3.1%), where the percentages are of those energies' mean size.", "series": ["Thermal ALD on Mo₃Si(110) with SiH3CH3, in which the metal's precursor changes", "Thermal ALD on Mo₃Si(110) from Mo(CO)6, in which the co-reactant changes", "Thermal ALD from Mo(CO)6 and SiH3CH3, in which the film or its face changes"], "conditions": "Mo(CO)6 at 10 Pa for 2 s, then SiH3CH3 at 100 Pa for 10 s, each followed by 5 s in vacuum.", "method": {"slab": "The slab was cut from the crystal at rev-vdW-DF2's lattice (a = 4.891 Å), and is 6.7 Å thick, with its lowest 44% of atoms held and Si outermost. In rev-vdW-DF2 it had the lowest surface energy of 15 endings of 5 low-index faces that aren't polar, each in its smallest cell, at chemical potentials midway between those of the film's equilibria with its two neighbouring solids.", "dft": "Plane-wave PAW DFT in our DFT code. Each adsorbed fragment and each step was calculated alone on a slab about 11 to 14 Å wide. Learned potentials proposed poses and paths, and rev-vdW-DF2 gave the structures and the adsorbates' harmonic vibrations. r²SCAN+rVV10, optB88-vdW and RPBE are single points on those. optB88-vdW is close kin to rev-vdW-DF2, so their agreement shows little. RPBE has no dispersion, and can leave a molecule unbound on those structures, which acts as a false barrier to its landing, so its kinetics means little for bulky precursors.", "network": "The steps were listed by rule: the loss of each ligand, the scissions of small fragments, chosen transfers of H and of ligands, and the ways to volatile products. A step outside that list may be faster. A metal complex or silane that any of our cycles doses is taken only in the pose in which it lands, even where a step makes it on the face. Some have a form that is lower by 0.2 to about 2 eV, so such a step can be far too slow. No step here joins C* to C2*, which can matter. ", "rates": "Harmonic transition-state theory, on the adsorbates' own modes less a saddle's lowest, with those under 50 cm⁻¹ raised to that, and ideal gases with their full entropy. There's no tunnelling, and equivalent paths count once. Diffusion and a molecule's landing in its adsorbed state are assumed to have no barrier. An atom joins or leaves a solid, with no barrier, as a bare adatom. On a flat face a lone one usually lies well above the solid, so the last ligand may leave more easily at a real step or island. A metal atom can also do so with one of the face's O, as at a kink, and in a further run with one halogen. Either can give etching, which may or may not be real. Where DFT's layers of a compound film's own elements, or of Al or Zn, gather into islands, atoms also pass straight between those and the solids, which can speed etching as well as growth, though a step's values are a lone adatom's. Other atoms first have to leave theirs.", "simulation": "Our own mean-field rate equations, with 15 sites a nm² and nothing fitted to measurements, ran from the clean face for up to 100 cycles. Residues can go on building up for thousands, so even a growth that isn't marked as still changing may later fall, or stop. By-products never return, one with a metal, Si or B but no C or H leaves no faster than its vapour pressure in that functional allows (where it isn't also a reactant, and the calculated solids and 100 Pa of O2 can make it up; RPBE's is often many powers of ten above the others', and can give false etching), and the face keeps its structure. In a cycle, residues stay on top and block the face, and a solid that their chemical potentials favour is only noted. The precursor was also run by itself, on the steps that all its cycles on this face share, and once more with its metal's carbides, nitrides, oxides and phosphides free to grow and one atomic layer of the film within reach. Any carbon of its own can also become graphite, with no barrier, in a third such run, and in no other. In those three its own O, and its N except on a nitride, are crowded as its other fragments are. No other solid has a surface of its own, so the model can miss the growth of an oxide that ends a real window. The cycles ended sooner only where they repeated exactly, or were very slow to integrate. Any others are marked as still changing if their deposit varied by over 5% plus 0.005 atoms a nm² in the last 30, unless they swing. A swing's mean can depend on the time steps. The metal and each calculated compound of the film's two elements can grow, with no barrier to nucleation or to mixing, though a bare metal atom reaches a compound only through its pure solid, and one atomic layer of the earlier film can react in each cycle, or in the whole of a reactant's run by itself. Many windows rest on that depth. Si or B that nothing takes up stays adsorbed, so its dose limits itself by assumption. Bare foreign adatoms that are under 1e-20 a site name no solid, unless the face also holds islands of them, or bare carbon chains.", "crowding": "A fragment's binding weakens as in DFT's layers of it, or of one with the same two or more atoms other than H, and steeply beyond the densest, which a small cell can make too sharp for a large ligand. Any other, and NH3, is raised by the layer's spreading pressure times its van der Waals footprint, and if it's volatile by at most its binding. Any attraction in DFT's layers is left out, unless single atoms gather into islands. A gas with a calculated vapour pressure counts as volatile above 1e-4 Pa, a sharp switch that can itself start or stop the growth. Only this cycle's own layers lend their curves, so another cycle on this face may crowd the same fragment differently. A molecule that may lie on top of the layer takes almost no room, so one that evaporates slowly can pile up past a layer. A metal complex's saddle is raised as its reactants are, and any other by the mean of its two sides. There are no hydrogen bonds between unlike species, so NH3 and H2O are hindered too much. In 5678 of our rev-vdW-DF2 calculations of a fragment or a saddle in a layer of another, made after this rule was chosen, the mean rise was 0.52 eV, and 0.80 eV by this rule, whose mean error was 0.50 eV (77% of the rises' mean size). 40% of those layers were of O, CO, Cl or F, and 75% on pure metals. A full layer can jam, since a step's products need their whole size in it, which can give a false lack of growth. Growth can be very sensitive to those sizes: making one residue 7% smaller cut one cycle's a hundredfold, and giving fragments that differ only in H their own sizes, in place of one, moved some onsets by over 200 K, in several functionals alike. The model also assumes that H crowds only H, that bare metal atoms crowd only each other, that a co-reactant's own O, N, halogen, Si, B, Al or Zn species crowd only each other (but for O beside a halide or oxide precursor), and that all the rest crowd each other. In DFT's layers those groups do crowd each other. The assumption stands in for a real layer's defects and for reactions on top of it, so the groups' amounts can add up to more than a real face holds. One further run has a single group."}, "checks_against_measurements": ["This model missed our pass mark against published processes (70% of each outcome right, and temperatures within 50 K, better than guessing their median and 75% in order). So did an earlier version, whose cases guided its changes. It ran at its own doses, on flat faces, and is fitted to no case, but wasn't built blind to any. Growth counted, self-limited or not, at any temperature that the paper tried, unless one foreign solid stayed favoured. The figures are rev-vdW-DF2's. Its new cases are too few for a pass. Of 6 processes that grew the metal, it grew it in 3, but all of those are just old cases with one more dose. In 6 that grew an oxide or a nitride, it grew no metal, but nothing else either. For 7 precursors, its temperatures of decomposition were a mean 219 K from the published ones (42% of the absolute temperature; +162 K with its sign), or 120 K (23%; +40 K) if their carbon can become graphite, against 85 K for guessing their median. Many of the published ones are only upper bounds, and one is disputed. On the old cases, which are no test of the changes, it grew the metal in 19 of the 24 that did (RPBE in 4, and rev-vdW-DF2 in 2 if every adsorbate crowds every other), and wrongly in 3 of the 11 that didn't. It was off by 78 K (16%; +58 K) in 18 lowest reported temperatures of growth, against 47 K for guessing, and by 267 K (50%; +255 K) in 8 of decomposition, or 126 K (24%; +37 K) with graphite, against 86 K. Temperatures outside 50 to 650 °C count as those ends, and without graphite 9 of the 15 precursors didn't decompose below 650 °C. Most of the processes that grew the metal burn the ligands of Ru, Rh or Ir, and none confirms the model's growth from a chloride, or of a silicide or an aluminide.", "Against the tabulated enthalpies of 26 whole reactions of 12 precursors (halides, carbonyls and RuO₄), for each molecule of precursor, the mean absolute error was 1.57 eV (47% of the mean size) in rev-vdW-DF2, 1.59 (47%) in r²SCAN+rVV10, 1.94 (57%) in optB88-vdW and 1.76 (52%) in RPBE. Every one was too far uphill in every method, so the methods' spread doesn't show this error. VASP repeated three of them in all but RPBE, and was a further 0.05 to 0.36 eV uphill (2% to 13% of the error). In rev-vdW-DF2, 93 differences between them of over 0.3 eV (5.1 on average) were 15% off, and 95% had the right sign. So rev-vdW-DF2 missed our pass mark (0.5 eV and 15%). For 3 that burn two precursors' ligands, the mean absolute error was 5.53 eV (8.9% of the mean size) in rev-vdW-DF2, 4.46 (7.1%) in r²SCAN+rVV10, 5.67 (9.1%) in optB88-vdW and 4.88 (7.8%) in RPBE. So rev-vdW-DF2 missed our pass mark (the same).", "Against 15 barriers of small molecules on Ru, Rh, Ir and NiAl, derived from measurements (three are those of functionals that match molecular beams, one of them RPBE), the mean absolute error was 0.41 eV (46% of the mean size) in rev-vdW-DF2, 0.50 (55%) in r²SCAN+rVV10, 0.35 (39%) in optB88-vdW and 0.16 (18%) in RPBE. On average rev-vdW-DF2 put the 7 from the gas 0.56 eV (77%) too low, the 5 splittings on the surface 0.29 eV (31%) too low and the 3 recombinations 0.28 eV (22%) too high. In rev-vdW-DF2, 29 differences between them of over 0.2 eV (0.87 on average) were 58% off, and 86% had the right sign. So rev-vdW-DF2 missed our pass mark (0.2 eV and 25%, with differences under 50% off and 85% right in sign). RPBE met it. Trends between faces are barely tested. No measured case had a halogen, a precursor or a large ligand, or was on Mo or a silicide.", "Against 9 binding energies of H, O and small molecules on Ru, Rh and Ir, derived from measurements, the mean absolute error was 0.33 eV (29% of the mean size) in rev-vdW-DF2, 0.49 (43%) in r²SCAN+rVV10, 0.33 (29%) in optB88-vdW and 0.29 (25%) in RPBE. In rev-vdW-DF2, all of them were too strong. RPBE's error is mostly that of NH₃ and two alkanes, which it binds too weakly or not at all. In rev-vdW-DF2, 7 differences between them of over 0.2 eV (0.61 on average) were 25% off, and 100% had the right sign. So rev-vdW-DF2 missed our pass mark (0.2 eV and 25%, with differences under 50% off and 85% right in sign). Trends between faces are barely tested. No measured case had a halogen, a precursor or a large ligand, or was on Mo or a compound."], "this_network": {"fragments": 47, "steps": {"with a saddle": 68, "with no saddle on their lowest proposed path": 2}, "layers": 14}, "how_steps_are_given": "Each functional's list is the reaction energy and the barrier (electronic, in eV), and log10 of the rate constant per second at 200, 300 and 400 °C. All are for the bare face, and count from reactants that lie apart, so crowding changes them. A rate is the constant times each reactant's coverage, and a landing's is for one site at its dose's pressure. The bonds and the prefactor are rev-vdW-DF2's, and the prefactor goes with the electronic barrier at 300 °C. The lists of fastest steps rank only scissions, chosen transfers and desorption, and not additions or most other reverse steps, which may be faster.", "cycle": {"simulation": "rev-vdW-DF2's at 400 °C", "outcome": "no growth of Mo3Si, with solid SiC favoured", "route": "A closed route for one unit of film, which doesn't run at any useful rate. It's pieced together from the commonest steps in any of that simulation's cycles, with a preference for taking up a co-reactant and for ordinary by-products.", "net": {"reaction": "3 Mo(CO)6(g) + SiH3CH3(g) → Mo3Si(s) + 18 CO(g) + H2(g) + CH4(g)", "electronic energy, and free energy at 200, 300 and 400 °C with each gas at 1 bar, in eV": {"rev-vdW-DF2": [13.55, 1.87, -0.36, -2.55], "r²SCAN+rVV10": [13.98, 2.3, 0.07, -2.12], "optB88-vdW": [13.76, 2.08, -0.15, -2.34], "RPBE": [12.07, 0.4, -1.83, -4.03]}, "agreement": "The functionals disagree on the sign at 300 °C, where they differ by up to 1.90 eV, or 315% of its mean size.", "by_other_methods": {"about": "Enthalpy at 298 K, partly from measurement. The gases and the solid's free atoms are in each method, in Gaussians, with rev-vdW-DF2's vibrations. The atoms condense by their elements' measured enthalpies of sublimation (CRC Handbook, 2000), and a compound forms from its elements in rev-vdW-DF2. It has no spin–orbit coupling, whose lowering of a heavy atom would put deposition further downhill. No rate or simulation uses it. Against the tabulated enthalpies of 12 reductions of gaseous halides and oxides by H₂, the mean absolute error was 0.46 eV (20% of the mean size) in ωB97M-V, 0.55 (23%) in ωB97M(2) and 0.35 (15%) in CCSD(T). So ωB97M-V missed our pass mark (0.5 eV and 15%). On the 26 reactions by which the slabs' methods were checked, the mean absolute error was 0.72 eV (21% of the mean size) in ωB97M-V, 0.85 (25%) in ωB97M(2) and 0.32 (9.4%) in CCSD(T). On the 3 that burn ligands, the mean absolute error was 1.68 eV (2.7% of the mean size) in ωB97M-V, 1.68 (2.7%) in ωB97M(2) and 0.32 (2.1%) in CCSD(T) (on the 1 that gave a value). No scored case had Rh or Ir.", "enthalpy_at_25_°C_eV": {"CCSD(T)": 6.0, "ωB97M-V": 4.89, "ωB97M(2)": 7.51}}}, "doses": [{"dose": "Mo(CO)6", "sum": "3 Mo(CO)6(g) + Si* → Mo3Si(s) + 18 CO(g)", "steps": [{"step": "Mo(CO)6(g) → Mo(CO)6*", "times": "3", "rev-vdW-DF2": [-0.39, 0.0, 3.7, 3.2, 2.9], "r²SCAN+rVV10": [-0.51, 0.0, 3.7, 3.7, 3.6], "optB88-vdW": [-0.53, 0.0, 3.7, 3.7, 3.6], "RPBE": [0.34, 0.34, -4.1, -3.2, -2.6]}, {"step": "Mo(CO)6* → Mo(CO)5* + CO*", "times": "3", "rev-vdW-DF2": [-2.21, 4.9, 6.1, 7.0], "r²SCAN+rVV10": [-2.17, 0.8, 3.9, 5.3, 6.3], "optB88-vdW": [-1.93, 4.1, 5.4, 6.4], "RPBE": [-1.06, 1.68, -5.4, -2.4, -0.3], "bonds_at_the_saddle": "Mo–C 2.46 Å", "log10_prefactor": 12.4}, {"step": "Mo(CO)5* → Mo(CO)4* + CO*", "times": "3", "rev-vdW-DF2": [-0.89, 0.28, 9.7, 10.3, 10.7], "r²SCAN+rVV10": [-0.93, 0.26, 10.0, 10.5, 10.9], "optB88-vdW": [-0.97, 0.21, 10.5, 10.9, 11.2], "RPBE": [-1.26, 0.05, 12.2, 12.3, 12.4], "bonds_at_the_saddle": "Mo–C 2.94 Å", "log10_prefactor": 12.8}, {"step": "Mo(CO)4* → Mo(CO)3* + CO*", "times": "3", "note": "Its lowest proposed path had no saddle. Any further barrier is the height of a pose on that path over the lowest one.", "rev-vdW-DF2": [-0.82, 8.8, 9.4, 9.8], "r²SCAN+rVV10": [-0.82, 0.36, 8.5, 9.1, 9.6], "optB88-vdW": [-0.74, 0.4, 8.1, 8.8, 9.3], "RPBE": [-0.69, 0.54, 6.5, 7.5, 8.2], "log10_prefactor": 12.3}, {"step": "Mo(CO)3* → Mo(CO)2* + CO*", "times": "3", "rev-vdW-DF2": [0.25, 0.51, 7.1, 8.0, 8.7], "r²SCAN+rVV10": [0.32, 0.54, 6.8, 7.8, 8.5], "optB88-vdW": [0.25, 0.53, 6.9, 7.8, 8.5], "RPBE": [0.24, 0.67, 5.4, 6.6, 7.4], "bonds_at_the_saddle": "Mo–O 2.77 Å", "log10_prefactor": 12.5}, {"step": "Mo(CO)2* → Mo(CO)* + CO*", "times": "3", "note": "Its lowest proposed path had no saddle. Any further barrier is the height of a pose on that path over the lowest one.", "rev-vdW-DF2": [0.11, 8.0, 8.8, 9.3], "r²SCAN+rVV10": [0.18, 0.45, 7.7, 8.5, 9.1], "optB88-vdW": [0.11, 0.44, 7.8, 8.5, 9.1], "RPBE": [0.12, 0.58, 6.2, 7.3, 8.0], "log10_prefactor": 12.4}, {"step": "Mo(CO)* → Mo* + CO*", "times": "3", "rev-vdW-DF2": [0.11, 0.35, 8.3, 8.9, 9.4], "r²SCAN+rVV10": [0.14, 0.35, 8.3, 8.9, 9.4], "optB88-vdW": [0.13, 0.4, 7.9, 8.6, 9.1], "RPBE": [0.18, 0.57, 6.0, 7.0, 7.7], "bonds_at_the_saddle": "Mo–O 2.65 Å", "log10_prefactor": 12.0}, {"step": "CO* → CO(g)", "times": "18", "rev-vdW-DF2": [1.69, 1.69, -1.4, 1.5, 3.6], "r²SCAN+rVV10": [1.72, 1.72, -1.8, 1.2, 3.3], "optB88-vdW": [1.66, 1.66, -1.1, 1.8, 3.8], "RPBE": [1.3, 1.3, 2.7, 4.9, 6.5], "log10_prefactor": 16.3}, {"step": "Mo* → Mo(s)", "times": "3", "reaction_energy_eV": {"rev-vdW-DF2": -1.19, "r²SCAN+rVV10": -1.27, "optB88-vdW": -1.19, "RPBE": -1.09}}, {"step": "3 Mo(s) + Si* → Mo3Si(s)", "reaction_energy_eV": {"rev-vdW-DF2": -0.87, "r²SCAN+rVV10": -1.03, "optB88-vdW": -0.8, "RPBE": -0.95}}]}, {"dose": "SiH3CH3", "sum": "SiH3CH3(g) → H2(g) + CH4(g) + Si*", "steps": [{"step": "SiH3CH3(g) → SiH3CH3*", "rev-vdW-DF2": [-1.43, 0.0, 5.1, 5.0, 5.0], "r²SCAN+rVV10": [-1.54, 0.0, 5.1, 5.0, 5.0], "optB88-vdW": [-1.3, 0.0, 5.1, 5.0, 5.0], "RPBE": [-0.75, 0.0, 5.1, 5.0, 5.0]}, {"step": "SiH3CH3* → SiH2CH3* + H*", "rev-vdW-DF2": [0.02, 0.31, 10.1, 10.6, 10.9], "r²SCAN+rVV10": [-0.05, 0.26, 10.6, 11.0, 11.3], "optB88-vdW": [0.14, 0.38, 9.3, 10.0, 10.4], "RPBE": [0.09, 0.31, 10.0, 10.5, 10.9], "bonds_at_the_saddle": "Si–H 1.82 Å", "log10_prefactor": 13.3}, {"step": "SiH2CH3* → SiHCH3* + H*", "rev-vdW-DF2": [0.12, 0.12, 11.7, 12.0, 12.2], "r²SCAN+rVV10": [0.15, 0.15, 11.3, 11.7, 11.9], "optB88-vdW": [0.13, 0.13, 11.5, 11.8, 12.0], "RPBE": [0.15, 0.15, 11.3, 11.6, 11.9], "bonds_at_the_saddle": "Si–H 2.34 Å", "log10_prefactor": 13.0}, {"step": "SiHCH3* → SiCH3* + H*", "rev-vdW-DF2": [0.25, 0.25, 10.7, 11.3, 11.6], "r²SCAN+rVV10": [0.23, 0.23, 11.0, 11.5, 11.8], "optB88-vdW": [0.31, 0.31, 10.1, 10.8, 11.2], "RPBE": [0.3, 0.3, 10.2, 10.8, 11.3], "bonds_at_the_saddle": "Si–H 2.45 Å", "log10_prefactor": 13.5}, {"step": "SiCH3* → CH3* + Si*", "rev-vdW-DF2": [0.12, 1.04, 1.6, 3.5, 4.8], "r²SCAN+rVV10": [0.2, 1.16, 0.2, 2.4, 3.8], "optB88-vdW": [0.17, 1.1, 1.0, 3.0, 4.3], "RPBE": [0.26, 1.19, 0.0, 2.2, 3.7], "bonds_at_the_saddle": "C–Si 2.21 Å", "log10_prefactor": 12.6}, {"step": "CH3* + H* → CH4*", "rev-vdW-DF2": [-0.22, 0.83, 3.7, 5.2, 6.3], "r²SCAN+rVV10": [-0.21, 0.91, 2.8, 4.5, 5.6], "optB88-vdW": [-0.3, 0.81, 3.9, 5.3, 6.4], "RPBE": [-0.45, 0.85, 3.4, 5.0, 6.1], "bonds_at_the_saddle": "C–H 1.66 Å", "log10_prefactor": 12.5}, {"step": "CH4* → CH4(g)", "rev-vdW-DF2": [0.14, 0.14, 11.2, 11.2, 11.3], "r²SCAN+rVV10": [0.16, 0.16, 10.9, 11.0, 11.1], "optB88-vdW": [0.18, 0.18, 10.8, 10.9, 11.0], "RPBE": [-0.09, 0.0, 13.0, 13.1, 13.0], "log10_prefactor": 12.5}, {"step": "2 H* → H2*", "rev-vdW-DF2": [-0.2, 0.04, 13.0, 13.1, 13.1], "r²SCAN+rVV10": [-0.16, 0.1, 13.0, 13.1, 13.1], "optB88-vdW": [-0.27, 0.0, 13.0, 13.1, 13.1], "RPBE": [-0.3, 0.0, 13.0, 13.1, 13.1], "bonds_at_the_saddle": "H–H 1.39 Å", "log10_prefactor": 13.4}, {"step": "H2* → H2(g)", "rev-vdW-DF2": [0.38, 0.38, 11.6, 12.2, 12.5], "r²SCAN+rVV10": [0.45, 0.45, 10.9, 11.5, 12.0], "optB88-vdW": [0.32, 0.32, 12.2, 12.6, 12.9], "RPBE": [0.16, 0.16, 13.0, 13.1, 13.1], "log10_prefactor": 15.5}]}]}, "competing_reactions": {"fastest_steps_of_each_reactant_and_ligand": {"Mo(CO)6*": [{"step": "Mo(CO)6* → Mo(CO)6(g)", "rev-vdW-DF2": [0.39, 0.39, 13.0, 13.1, 13.1], "r²SCAN+rVV10": [0.51, 0.51, 11.7, 12.5, 13.0], "optB88-vdW": [0.53, 0.53, 11.5, 12.3, 12.8], "RPBE": [-0.34, 0.0, 13.0, 13.1, 13.1], "log10_prefactor": 16.5}, {"step": "Mo(CO)6* → Mo(CO)5* + CO*", "values": "as above"}], "SiH3CH3*": [{"step": "SiH3CH3* → SiH2CH3* + H*", "values": "as above"}, {"step": "SiH3CH3* → SiH3* + CH3*", "rev-vdW-DF2": [0.18, 0.89, 3.2, 4.8, 5.9], "r²SCAN+rVV10": [0.16, 0.88, 3.3, 4.9, 6.0], "optB88-vdW": [0.22, 0.96, 2.4, 4.2, 5.4], "RPBE": [0.23, 0.99, 2.2, 3.9, 5.2], "bonds_at_the_saddle": "C–Si 2.26 Å", "log10_prefactor": 12.6}, {"step": "SiH3CH3* → SiH3CH3(g)", "rev-vdW-DF2": [1.43, 1.43, 2.0, 4.6, 6.3], "r²SCAN+rVV10": [1.54, 1.54, 0.7, 3.5, 5.4], "optB88-vdW": [1.3, 1.3, 3.4, 5.7, 7.3], "RPBE": [0.75, 0.75, 9.2, 10.5, 11.4], "log10_prefactor": 17.1}], "CO*": [{"step": "CO* → CO(g)", "values": "as above"}, {"step": "CO* → C* + O*", "rev-vdW-DF2": [0.68, 2.01, -8.8, -5.2, -2.6], "r²SCAN+rVV10": [0.72, 2.09, -9.7, -5.9, -3.3], "optB88-vdW": [0.7, 2.04, -9.1, -5.4, -2.8], "RPBE": [1.06, 2.32, -12.1, -7.9, -5.0], "bonds_at_the_saddle": "C–O 1.88 Å", "log10_prefactor": 12.5}]}, "the_precursor_alone": {"about": "One dose and purge of the precursor on the clean face at 400 °C, in rev-vdW-DF2's simulation.", "gases_given_off_less_taken_up_per_nm2": {"CO(g)": 0.092, "Mo(CO)6(g)": -0.015}, "left_on_each_nm2": {}, "one_of_its_routes": "Mo(CO)6(g) → Mo(s) + 6 CO(g)", "steps": [{"step": "Mo(CO)6(g) → Mo(CO)6*", "values": "as above"}, {"step": "Mo(CO)6* → Mo(CO)5* + CO*", "values": "as above"}, {"step": "Mo(CO)5* → Mo(CO)4* + CO*", "values": "as above"}, {"step": "Mo(CO)4* → Mo(CO)3* + CO*", "values": "as above"}, {"step": "Mo(CO)3* → Mo(CO)2* + CO*", "values": "as above"}, {"step": "Mo(CO)2* → Mo(CO)* + CO*", "values": "as above"}, {"step": "Mo(CO)* → Mo* + CO*", "values": "as above"}, {"step": "CO* → CO(g)", "times": "6", "values": "as above"}, {"step": "Mo* → Mo(s)", "values": "as above"}]}, "by_thermodynamics": {"about": "Each reactant's most favourable overall reaction by itself or with the film, whatever its rate, among the calculated solids and this network's gases, by rev-vdW-DF2's free energy at 300 °C.", "Mo(CO)6": {"reaction": "9/2 Mo3Si(s) + Mo(CO)6(g) → 1/2 Mo5Si3(s) + 6 Mo2C(s) + 3 SiO2(s)", "electronic energy, and free energy at 200, 300 and 400 °C with each gas at 1 bar, in eV": {"rev-vdW-DF2": [-16.12, -14.36, -13.98, -13.6], "r²SCAN+rVV10": [-16.93, -15.17, -14.79, -14.42], "optB88-vdW": [-16.72, -14.96, -14.59, -14.21], "RPBE": [-11.7, -9.94, -9.56, -9.18]}, "agreement": "The functionals agree on the sign at 300 °C, where they differ by up to 5.23 eV, or 40% of its mean size."}, "SiH3CH3": {"reaction": "11/4 Mo3Si(s) + SiH3CH3(g) → 5/4 Mo5Si3(s) + Mo2C(s) + 3 H2(g)", "electronic energy, and free energy at 200, 300 and 400 °C with each gas at 1 bar, in eV": {"rev-vdW-DF2": [-0.38, -1.69, -1.89, -2.1], "r²SCAN+rVV10": [-0.08, -1.39, -1.59, -1.8], "optB88-vdW": [-0.2, -1.51, -1.71, -1.92], "RPBE": [0.13, -1.18, -1.38, -1.59]}, "agreement": "The functionals agree on the sign at 300 °C, where they differ by up to 0.51 eV, or 31% of its mean size."}}, "decomposition_in_the_gas": {"method": "Single points in Gaussian bases in our DFT code, on PBE0-D3(BJ) structures, for the single steps that a search with the learned potential OrbMol-v2 found likeliest. Saddles have transition-state theory's rates, and bonds that break without one a ceiling, from rejoining at every collision. The rates are for 10 Pa of the vapour in 100 Pa of N2, and are forward ones alone, so less is lost where the products rejoin. Surfaces, chains and routes of several steps aren't counted, and can be far faster. Against 5 measured rates of silanes' and aluminium alkyls' eliminations at high pressure, the rates were off by a mean factor of 18.1 in ωB97M-V, 19.8 in PBE0-D3(BJ) and 86.0 in r²SCAN-D4. As free-energy barriers, in ωB97M-V, 8 differences between them of over 0.2 eV (0.68 on average) were 29% off, and 100% had the right sign. So ωB97M-V missed our pass mark (tenfold, with differences under 50% off and 85% right in sign). No transition metal's rate was checked, nor the slowing at low pressure. These rates aren't in the simulation.", "Mo(CO)6": {"fastest_at_400_°C": "Mo(CO)6 → Mo(CO)5 + CO", "log10 of a ceiling on the calculated channels' forward rate per second at 200, 300 and 400 °C": {"ωB97M-V": [1.6, 4.4, 5.6], "PBE0-D3(BJ)": [0.0, 3.2, 5.1], "r²SCAN-D4": [0.0, 3.2, 5.1], "ωB97M(2)": [0.3, 3.5, 5.2], "CCSD(T)": [1.2, 4.1, 5.5]}}, "SiH3CH3": {"fastest_at_400_°C": "SiH3CH3 → SiHCH3 + H2", "doubts": ["This molecule is one of the check's. At 915 °C and high pressure, ωB97M-V's rate for single molecules is 1.8 times too slow."], "log10 of the calculated channels' forward rate per second at 200, 300 and 400 °C": {"ωB97M-V": [-14.1, -9.2, -5.7], "PBE0-D3(BJ)": [-12.9, -8.2, -4.9], "r²SCAN-D4": [-12.6, -7.9, -4.7], "ωB97M(2)": [-15.1, -10.0, -6.4], "CCSD(T)": [-14.6, -9.5, -6.0]}}}}, "simulated_growth": {"about": "Simulated every 25 °C. Growth is the metal's atoms a nm² in the last cycle, and counts from 0.15. It's unlimited, as in chemical vapour deposition, if it's over 30 or if a dose of the precursor by itself still deposits over a quarter as much after 200 to 1,900 s of it, on the shared steps, which lack any traps or routes that this cycle's add. That deposit may then still be changing, by tenfold or more. What one reactant deposits otherwise is named at about that share, and etching is a net loss of the metal. Such rates assume an endless supply of gas. Self-limited growth needn't be saturated, since the cycle may clear the residues that stop a reactant by itself. A window is where growth is self-limited, the metal's share of the deposit is within 9 at.% of the film's, the precursor doesn't go on depositing with its residues, and no foreign solid is named. One is named only if it's favoured at the end of every dose (in unlimited growth, of the precursor's), among the elements and the incomplete set of compounds, nearly all binary, that were calculated. The face also has to hold over one atom a nm² of each of its foreign elements, even if only in whole ligands, so a solid may be favoured within a window too. Of several, the one that gains most for each of its atoms is named, though another may be more stable. All four functionals put every checked deposition from a halide, a carbonyl or RuO4 too far uphill, by about half of its enthalpy's mean size, so a lack of growth, or etching, may be false even where they agree.", "doubt": "Any metal from the precursor by itself grows at this compound face's rates, though it would soon cover the face, so such growth may be false. The precursor's carbon has no sink in the model's main runs, so any that stays shuts the face, and limits the growth by assumption. A lack of deposition by the precursor alone, or a window's upper end, is therefore no sign that it's stable. In the other limit, if its carbon can also become graphite with no barrier, which may be too easy, the precursor alone still stops up to 650 °C in rev-vdW-DF2. Other residues, or fragments that don't reach bare C, can still shut the face, so that is no sign of stability either.", "rev-vdW-DF2": {"outcomes": {"50 to 175 °C": "no growth of Mo3Si, with solid C favoured", "200 to 650 °C": "no growth of Mo3Si, with solid SiC favoured"}, "°C": [100, 150, 200, 250, 300, 350, 400], "Mo in a cycle": [0, 0, 0, 0, 0, 0, 0], "Si in a cycle": [0, 0, 0, 0, 0, 0, 0], "Mo from the precursor alone, with no sink for its carbon": [0, 0, 0, 0, 0.005, 0.0091, 0.015], "Mo from the precursor alone, if its residues can form solids, and its carbon graphite, with no barrier": [0, 0, 0, 0, 0.005, 0.0091, 0.015], "still_changing_in_the_last_cycle": "125 °C", "C left in broken ligands by its first dose": [0, 0, 0, 0, 0, 0, 0], "at_400_°C_where_the_cycles_give_no_growth": {"left_on_each_nm2": {"Si*": 18, "C2*": 7.4}, "most_limiting_step": "Mo(CO)6* → Mo(CO)5* + CO*, in the dose and purge of Mo(CO)6. Its barrier on the bare face is 0.71 eV. Made ten times faster both ways, it raises the growth a few cycles later from 5.7e-07 to 5.7e-06, the most of 18 tried that pile up no residue. Over the last 20 of 200 more cycles the mean growth is 5.7e-06 with that haste, and 5.7e-07 without."}}, "r²SCAN+rVV10": {"outcomes": {"50 to 75 °C": "no growth of Mo3Si, with solid SiC favoured", "100 to 175 °C": "no growth of Mo3Si, with solid C favoured", "200 to 650 °C": "no growth of Mo3Si, with solid SiC favoured"}, "°C": [100, 150, 200, 250, 300, 350, 400], "Mo in a cycle": [0, 0, 0, 0, 0, 0, 0], "Si in a cycle": [0, 0.016, 0, 0, 0, 0, 0], "Mo from the precursor alone, with no sink for its carbon": [0, 0, 0, 0, 0.0091, 0.016, 0.025], "Mo from the precursor alone, if its residues can form solids, and its carbon graphite, with no barrier": [0, 0, 0, 0, 0.0091, 0.016, 0.025], "C left in broken ligands by its first dose": [0, 0, 0, 0, 0, 0, 0], "at_400_°C_where_the_cycles_give_no_growth": {"left_on_each_nm2": {"Si*": 18, "C2*": 7.4}}}, "optB88-vdW": {"outcomes": {"50 °C": "no growth of Mo3Si, with solid SiC favoured", "75 to 175 °C": "no growth of Mo3Si, with solid C favoured", "200 to 650 °C": "no growth of Mo3Si, with solid SiC favoured"}, "°C": [100, 150, 200, 250, 300, 350, 400], "Mo in a cycle": [0, 0, 0, 0, 0, 0, 0], "Si in a cycle": [0, 0, 0, 0, 0, 0, 0], "Mo from the precursor alone, with no sink for its carbon": [0, 0, 0.005, 0.01, 0.018, 0.029, 0.044], "Mo from the precursor alone, if its residues can form solids, and its carbon graphite, with no barrier": [0, 0, 0.005, 0.01, 0.018, 0.029, 0.044], "C left in broken ligands by its first dose": [0, 0, 0, 0, 0, 0, 0], "at_400_°C_where_the_cycles_give_no_growth": {"left_on_each_nm2": {"Si*": 18, "C2*": 7.4}, "most_limiting_step": "Mo(CO)6* → Mo(CO)5* + CO*, in the dose and purge of Mo(CO)6. Its barrier on the bare face is 0.79 eV. Made ten times faster both ways, it raises the growth a few cycles later from 4.8e-06 to 4.8e-05, the most of 19 tried that pile up no residue. Over the last 20 of 200 more cycles the mean growth is 4.8e-05 with that haste, and 4.8e-06 without."}}, "RPBE": {"outcomes": {"50 to 150 °C": "no growth of Mo3Si, with solid C favoured", "175 to 400 °C": "no growth of Mo3Si, with solid SiC favoured", "425 to 650 °C": "no growth of Mo3Si"}, "°C": [100, 150, 200, 250, 300, 350, 400], "Mo in a cycle": [0, 0, 0, 0, 0, 0, 0], "Si in a cycle": [0.049, 0, 0, 0, 0, 0, 0], "Mo from the precursor alone, with no sink for its carbon": [0, 0, 0, 0, 0, 0, 0], "Mo from the precursor alone, if its residues can form solids, and its carbon graphite, with no barrier": [0, 0, 0, 0, 0, 0, 0], "C left in broken ligands by its first dose": [0, 0, 0, 0, 0, 0, 0], "at_400_°C_where_the_cycles_give_no_growth": {"left_on_each_nm2": {"Si*": 18, "C2*": 0.57}}}, "rev-vdW-DF2, if every adsorbate crowds every other": {"50 to 200 °C": "no growth of Mo3Si, with solid C favoured", "225 °C": "no growth of Mo3Si, with solid SiC favoured", "250 to 650 °C": "no growth of Mo3Si"}}, "one_simulated_cycle": {"about": "Cycle 100 of rev-vdW-DF2's simulation at 400 °C, on each nm². Only the largest amounts are given.", "doses": [{"dose": "Mo(CO)6", "gases_given_off_less_taken_up": {}, "left_after_its_purge": {"Si*": 18, "C2*": 7.4}, "change_in_solids": {}}, {"dose": "SiH3CH3", "gases_given_off_less_taken_up": {}, "left_after_its_purge": {"Si*": 18, "C2*": 7.4}, "change_in_solids": {}}]}, "simulated_window_up_to_400_°C": {"rev-vdW-DF2": "none", "r²SCAN+rVV10": "none", "optB88-vdW": "none", "RPBE": "none", "agreement": "No functional has one.", "rev-vdW-DF2, if every adsorbate crowds every other": "none"}}